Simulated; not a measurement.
{"formula": "Ra2CaPuO6", "space_group": "C2/m", "property": "effective masses", "method": {"name": "r²SCAN without spin–orbit coupling or phonons, as the bare bands' conductivity masses, averaged over each edge's carriers at 300 K", "program": "The DFT code and BoltzTraP2 26.3.1"}, "notes": ["A carrier's mass is the harmonic mean over directions.", "The distance to the next band is the least at one k-point, among the states within 0.1 eV of the edge.", "The moments are held in their order, which a real crystal may have lost at 300 K. Another order, even of nearly the same energy, can halve or double a heavy mass.", "Values are capped at 50 mₑ. A heavier mass is only rough, and the interpolation's noise can make it far too light.", "In reality an actinide's 5f bands are much changed by spin–orbit coupling and by correlation, which are left out, so the figures for any edge that is made of them are only a rough guide.", "The remaining notes are on the crystal's structure and ground state.", "Nearly all the compounds of Ra from which the hull is built are copies of like elements' compounds, so a missing competing phase is likelier than usual.", "A partly filled 5f shell has several states in r²SCAN, and a calculation can end in one that is up to 0.1 eV per atom above the lowest, with another gap and another ranking of the magnetic orders.", "r²SCAN puts the filled 5f levels of plutonium too high and the empty ones too low, so the real gap may be much wider than r²SCAN's, as it was by 1.5 to 2 eV in our tests of three dioxides.", "r²SCAN can choose the wrong magnetic order, or give one to a crystal that really has none."], "caution": "Some of these results are doubtful; see the notes after them.", "values": {"electron_mass_mₑ": 50, "electron_masses_by_direction_mₑ": {"along a": 26, "along b": 46, "normal to the ab plane": "over 50"}, "electron_density_of_states_mass_mₑ": 27, "effective_density_of_conduction_states_at_300_K_per_cm3": 3.5e+21, "distance_to_the_next_conduction_band_of_its_spin_eV": 0.0, "hole_mass_mₑ": 5.7, "hole_masses_by_direction_mₑ": {"along b": 3.2, "along a": 4.7, "normal to the ab plane": "over 50"}, "hole_density_of_states_mass_mₑ": 5.6, "effective_density_of_valence_states_at_300_K_per_cm3": 3.3e+20, "distance_to_the_next_valence_band_of_its_spin_eV": 0.91}, "structure": {"cell": {"a": 10.674, "b": 6.158, "c": 6.205, "beta": 125.22}, "sites": [["Ra", "4i", 0.25, 0, 0.7501], ["Ca", "2a", 0, 0, 0], ["Pu", "2d", 0, 0.5, 0.5], ["O", "4i", 0.2644, 0, 0.2276], ["O", "8j", 0.0179, 0.2643, 0.2822]], "relaxed_in": "r²SCAN", "starting_structure": "a guess, made by putting other elements into another crystal's structure, with its cell estimated from like compounds, by learned potentials and a fit to DFT's volumes"}, "ground_state": {"method": "r²SCAN", "program": "dft", "energy_above_hull_meV_per_atom": 0, "magnetic_order": "antiferromagnetic"}, "notes_on_the_results": {"notes": ["Electrons: 26.3 mₑ along a, 46.5 along b and 1600 normal to the ab plane, with a harmonic mean of 49.9. Their density-of-states mass, with all bands and valleys, is 26.9 mₑ. At the edge's own wavevector, the next band of its spin lies 0.12 eV higher. Among the states within 0.1 eV of the edge, that vertical distance falls to zero.", "Holes: 3.19 mₑ along b, 4.74 along a and 2700 normal to the ab plane, with a harmonic mean of 5.72. Their density-of-states mass, with all bands and valleys, is 5.57 mₑ. At the edge's own wavevector, the next band of its spin lies 1.06 eV lower. Among the states within 0.1 eV of the edge, that vertical distance falls to about 0.91 eV.", "The gap of these bands, 0.85 eV, is well under HSE06's, 2.69, so their edges may be other states than the real ones, or have other shapes.", "The magnetic cell is twice as large as the crystal's primitive cell. That folds the bands, so the next band can be the same one, brought from another wavevector.", "The interpolation failed our checks on a uniform k-mesh of 192 points, so these masses are from one of 500, with any finer points near the band edges.", "The remaining notes are on the crystal's structure and ground state.", "The crystal's relaxation began in space group P2_1/c with 20 atoms in the primitive cell, and ended within 0.03 Å of the higher symmetry of space group C2/m.", "The ground state's moments on plutonium are the spins alone, without the orbital moments that spin–orbit coupling brings. The real moments on plutonium, and their order, may be quite different, or they may vanish.", "Spin–orbit coupling takes the ground state's largest spin moment from 2.04 to 0.20 μB."], "on_the_method": {"known_error": "We have no test on magnets or on bands as narrow as its electrons' and holes', whose masses depend strongly on the functional, and whose real carriers often hop as small polarons."}}, "run_times": {"this_property": ["r²SCAN single point with band energies, 8 runs (20 atoms, 108 k-points, spin-polarised): from 65 s (bands at 114 k-points) to 4.5 min (bands at 422 k-points) on 16 vCPUs (Intel Xeon), summing to 19 min.", "BoltzTraP2, band interpolation and Boltzmann transport, 2 runs (20 atoms, 6 bands): 4 s (131 irreducible k-points) and 5 s (523 irreducible k-points) on 4 vCPUs (AMD EPYC).", "Together these used 5.1 vCPU-hours."]}}